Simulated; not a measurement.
{"formula": "Li4GdSbO6", "space_group": "C2", "property": "band gap", "method": {"name": "HSE06, without phonons or spin–orbit coupling, but for the values that name the coupling", "program": "dft", "known_error": "In our tests on crystals other than halides to which it gave 4 to 6 eV, HSE06 missed 14 measured band gaps by 0.4 eV on average, nearly always too narrow, and 28 edges of absorption by as much, either way."}, "notes": ["The least direct gap is taken within one spin.", "That is with the moments along c, and is only an estimate, since a magnet's band edges may be other states in the two methods.", "Coordinates of k are in the reciprocal axes of the conventional cell.", "The remaining notes are on the crystal's structure and ground state.", "r²SCAN can choose the wrong magnetic order, or give one to a crystal that really has none."], "caution": "The crystal's structure or ground state is in some doubt; see the notes after the results.", "values": {"band_gap_eV": 4.9, "gap_type": "indirect", "valence_top_at": "zone-boundary point k = (0, 1, 0)", "conduction_bottom_at": "Γ", "least_direct_gap_eV": 5.02, "least_direct_gap_at": "Γ", "band_gap_with_spin_orbit_eV": 4.88}, "structure": {"cell": {"a": 5.414, "b": 9.8, "c": 5.197, "beta": 107.07}, "sites": [["Li", "2a", 0, 0, 0], ["Li", "2a", 0, 0.2681, 0], ["Li", "2a", 0, 0.675, 0], ["Li", "2b", 0, 0.8041, 0.5], ["Gd", "2b", 0, 0.4686, 0.5], ["Sb", "2b", 0, 0.1391, 0.5], ["O", "4c", 0.2084, -0.0068, 0.7342], ["O", "4c", 0.2184, 0.2843, 0.7327], ["O", "4c", 0.2345, 0.1412, 0.2654]], "relaxed_in": "r²SCAN", "starting_structure": "a calculated one from the Open Quantum Materials Database"}, "ground_state": {"method": "r²SCAN", "program": "dft", "energy_above_hull_meV_per_atom": 60, "band_gap_eV": 3.73, "band_gap_with_spin_orbit_eV": 3.71, "magnetic_order": "ferromagnetic", "kind_of_order_is_decided_in_this_method": false}, "notes_on_the_results": {"notes": ["Both edges belong to the majority spin.", "The gap with spin–orbit coupling is HSE06's, less the 0.02 eV that the coupling takes from the gap in r²SCAN on this structure.", "The remaining notes are on the crystal's structure and ground state.", "The magnetic order is undecided, since the lowest states are too close to rank with confidence.", "The gap depends on the order: in r²SCAN and on the same k-points, another state, with opposed spins and no net moment, has a gap that is 0.13 eV wider."]}, "run_times": {"this_property": ["HSE06 single point with band energies (12 atoms, 36 k-points, bands at 3 k-points, spin-polarised): 42 s on 16 vCPUs (Intel Xeon)."]}}